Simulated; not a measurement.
{"formula": "SrAgGaF6", "space_group": "P-31c", "property": "phonon spectrum", "method": {"name": "harmonic phonons by finite displacements in r²SCAN", "program": "Our DFT code for the forces and phonopy 4.13 for the interpolation, with our own scripts for the force constants and sums", "known_error": "In our tests of r²SCAN, 11 of 136 crystals with a measured structure had an imaginary mode, and in 7 crystals whose lowest mode was at 20i to 73i cm⁻¹, VASP's lay within 9 cm⁻¹ of it."}, "notes": ["The force constants are from frozen waves at 4 distinct wavevectors, on a superlattice that is at least 11 Å across.", "The LO–TO splitting is from Born charges and ε∞ found by perturbation theory in our DFT code with r²SCAN.", "The optical frequencies at Γ are without the shift of the longitudinal modes.", "The zone's boundary is listed only where a wave doubles the cell.", "The dispersion's lines are in the reciprocal axes of the conventional cell, and run from Γ up to the wave that doubles the primitive cell. A point with * is interpolated, which is least sure for the lowest branches, and can make a real mode imaginary. At ζ = 0 the longitudinal modes have their shift for that direction. A mode with * that lies below the lowest calculated one may be the interpolation's own error.", "A negative frequency is an imaginary one.", "The remaining notes are on the crystal's structure and ground state.", "r²SCAN puts Cu's and Ag's filled d levels too high, so such a compound's gap is typically 1 to 2 eV too narrow, and can close."], "caution": "Some of these results are doubtful; see the notes after them.", "values": {"has_imaginary_modes": true, "most_imaginary_frequency_cm-1": -51, "most_imaginary_at": "M", "highest_frequency_cm-1": 540, "optical_frequencies_at_gamma_cm-1": [-50, -45, 51, 51, 52, 52, 62, 63, 102, 102, 111, 111, 114, 148, 148, 175, 178, 178, 192, 192, 212, 213, 213, 217, 217, 218, 270, 281, 281, 281, 284, 284, 310, 310, 313, 313, 314, 320, 329, 363, 363, 371, 371, 442, 474, 474, 480, 480, 504, 524, 527], "highest_longitudinal_frequency_at_gamma_cm-1": 540, "frequencies_at_zone_boundary_cm-1": {"M": [-51, -33, 35, 41, 46, 47, 67, 73, 74, 82, 88, 93, 102, 107, 119, 123, 142, 145, 158, 166, 168, 175, 189, 201, 209, 210, 213, 222, 234, 248, 284, 289, 290, 290, 293, 303, 305, 308, 313, 314, 354, 360, 368, 371, 381, 396, 450, 460, 482, 484, 488, 523, 527, 527], "L": [-40, -40, 32, 32, 49, 49, 57, 57, 78, 78, 91, 91, 104, 104, 133, 133, 145, 145, 156, 156, 180, 180, 190, 190, 206, 206, 221, 221, 238, 238, 288, 288, 289, 289, 300, 300, 305, 305, 311, 311, 355, 355, 368, 368, 399, 399, 450, 450, 478, 478, 510, 510, 526, 526], "A": [20, 20, 29, 29, 29, 29, 55, 55, 91, 91, 96, 96, 96, 96, 117, 117, 117, 117, 186, 186, 189, 189, 189, 189, 214, 214, 214, 214, 253, 253, 285, 285, 285, 285, 309, 309, 309, 309, 314, 314, 331, 331, 368, 368, 368, 368, 477, 477, 477, 477, 501, 501, 525, 525]}, "dispersion_cm-1": {"(ζ, 0, 0)": {"ζ = 0": [-50, -45, 0, 0, 0, 51, 51, 52, 54, 63, 63, 102, 102, 111, 114, 115, 148, 148, 175, 178, 192, 192, 197, 212, 213, 217, 217, 218, 221, 270, 281, 281, 284, 284, 291, 310, 310, 313, 314, 320, 329, 352, 363, 363, 371, 383, 442, 474, 474, 480, 504, 524, 527, 540], "ζ = 1/4*": [-55, -38, 23, 34, 43, 51, 54, 62, 73, 79, 89, 93, 102, 102, 111, 113, 138, 144, 170, 176, 176, 195, 196, 205, 209, 209, 215, 222, 226, 259, 279, 286, 290, 290, 293, 299, 308, 311, 314, 314, 344, 358, 364, 368, 381, 386, 443, 473, 481, 481, 491, 524, 526, 534], "ζ = 7/24*": [-55, -35, 25, 39, 44, 50, 53, 65, 77, 85, 90, 95, 99, 101, 112, 115, 134, 143, 169, 171, 176, 192, 194, 203, 208, 209, 214, 222, 228, 257, 280, 287, 291, 291, 292, 300, 306, 310, 314, 314, 346, 359, 365, 369, 381, 389, 444, 471, 481, 483, 488, 524, 526, 532], "ζ = 1/2": [-51, -33, 35, 41, 46, 47, 67, 73, 74, 82, 88, 93, 102, 107, 119, 123, 142, 145, 158, 166, 168, 175, 189, 201, 209, 210, 213, 222, 234, 248, 284, 289, 290, 290, 293, 303, 305, 308, 313, 314, 354, 360, 368, 371, 381, 396, 450, 460, 482, 484, 488, 523, 527, 527]}, "(ζ, ζ, 0)": {"ζ = 0": [-50, -45, 0, 0, 0, 51, 51, 52, 54, 63, 63, 102, 102, 111, 114, 115, 148, 148, 175, 178, 192, 192, 197, 212, 213, 217, 217, 218, 221, 270, 281, 281, 284, 284, 291, 310, 310, 313, 314, 320, 329, 352, 363, 363, 371, 383, 442, 474, 474, 480, 504, 524, 527, 540], "ζ = 1/6*": [-55, -34, 26, 38, 44, 51, 55, 68, 75, 84, 87, 96, 99, 102, 111, 113, 133, 144, 170, 173, 174, 188, 200, 201, 208, 210, 216, 222, 227, 257, 279, 285, 289, 293, 297, 298, 306, 311, 312, 315, 346, 359, 366, 368, 379, 391, 443, 473, 478, 484, 489, 524, 526, 532], "ζ = 1/3*": [-41, -41, 48, 48, 58, 58, 65, 73, 74, 74, 85, 85, 101, 119, 119, 131, 131, 138, 154, 154, 180, 182, 182, 193, 212, 212, 216, 224, 239, 239, 281, 281, 292, 292, 298, 298, 303, 309, 313, 319, 357, 357, 372, 372, 375, 406, 453, 453, 486, 488, 488, 518, 526, 526], "ζ = 1/2": [-51, -33, 35, 41, 46, 47, 67, 73, 74, 82, 88, 93, 102, 107, 119, 123, 142, 145, 158, 166, 168, 175, 189, 201, 209, 210, 213, 222, 234, 248, 284, 289, 290, 290, 293, 303, 305, 308, 313, 314, 354, 360, 368, 371, 381, 396, 450, 460, 482, 484, 488, 523, 527, 527]}, "(0, 0, ζ)": {"ζ = 0": [-45, 0, 0, 0, 51, 51, 52, 52, 62, 63, 68, 102, 102, 111, 111, 114, 148, 148, 178, 178, 179, 192, 192, 212, 213, 213, 217, 217, 218, 270, 281, 281, 284, 284, 310, 310, 313, 313, 314, 320, 328, 329, 363, 363, 371, 371, 474, 474, 480, 480, 499, 504, 524, 527], "ζ = 1/4*": [-35, 16, 16, 23, 40, 40, 58, 60, 72, 72, 75, 104, 104, 107, 109, 109, 137, 137, 181, 183, 183, 192, 192, 197, 212, 212, 217, 217, 235, 266, 282, 282, 285, 285, 309, 309, 311, 311, 313, 318, 330, 331, 364, 364, 370, 370, 475, 475, 479, 479, 500, 503, 524, 526], "ζ = 1/2": [20, 20, 29, 29, 29, 29, 55, 55, 91, 91, 96, 96, 96, 96, 117, 117, 117, 117, 186, 186, 189, 189, 189, 189, 214, 214, 214, 214, 253, 253, 285, 285, 285, 285, 309, 309, 309, 309, 314, 314, 331, 331, 368, 368, 368, 368, 477, 477, 477, 477, 501, 501, 525, 525]}}, "density_of_states": {"bin_width_cm-1": 40, "percent_of_modes": [3, 11, 11, 7, 10, 10, 2, 18, 4, 7, 1, 5, 5, 5], "percent_imaginary": 3.6}, "mean_frequency_cm-1": null, "zero_point_energy_meV_per_atom": null, "vibrational_entropy_J_per_K_mol_atoms": null, "isochoric_heat_capacity_J_per_K_mol_atoms": null}, "structure": {"cell": {"a": 5.975, "c": 8.471}, "sites": [["Ag", "2b", 0, 0, 0], ["Sr", "2c", "1/3", "2/3", 0.25], ["Ga", "2d", "2/3", "1/3", 0.25], ["F", "12i", 0.0683, 0.4009, 0.6272]], "relaxed_in": "r²SCAN", "starting_structure": "a calculated one from the Alexandria database"}, "ground_state": {"method": "r²SCAN", "program": "our DFT code", "energy_above_hull_meV_per_atom": 68, "magnetic_order": "none"}, "notes_on_the_results": {"notes": ["There are imaginary modes at 3 of the 4 wavevectors that were calculated. The lowest calculated mode is 51i cm⁻¹ at M. It has 72% of its kinetic energy on Sr and 18% on F, and moves the atoms mostly along c. Sr moves furthest. So the crystal would distort at 0 K, unless zero-point motion prevents it. Heat can make such a structure stable, which harmonic phonons can't show.", "The sums over the modes don't count as values, since they need every mode to be real. With every imaginary mode, which is 3.6% of all, taken as a real one of the same size, the sums over the zone give a mean frequency of 241 cm⁻¹, a zero-point energy of 44.7 meV per atom, and at 298 K an entropy of 29.4 and a heat capacity of 21.7 J/(K·mol of atoms). The lowest gap in the spectrum runs from 270 to 279 cm⁻¹."]}, "run_times": {"this_property": ["Our DFT code, r²SCAN single point (18 atoms, 96 k-points): 28 s on 4 vCPUs (Intel Xeon).", "Our DFT code, r²SCAN single point, 47 runs: from 6 s (18 atoms, 96 k-points) to 73 s (36 atoms, 48 k-points) on 16 vCPUs, summing to 27 min.", "Our DFT code, r²SCAN DFPT permittivity and Born charges with their ground state (18 atoms, 48 k-points, further k-points of its own for the field's response): 14 s on 16 vCPUs (AMD EPYC).", "phonopy, phonon spectrum and thermal properties from given force constants (18 atoms): 6 s on 4 vCPUs (AMD EPYC).", "phonopy, phonon density of states from given force constants (18 atoms): 3 s on 4 vCPUs (AMD EPYC).", "phonopy, phonon dispersion from given force constants (18 atoms): 2 s on 4 vCPUs (AMD EPYC).", "Together these used 7.3 vCPU-hours."]}}